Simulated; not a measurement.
{"formula": "KPd2S3", "space_group": "R-3m", "property": "refractive index and optical absorption", "method": {"name": "r²SCAN by independent particles, moved to HSE06's gap, without excitons, local fields, phonons or spin–orbit coupling", "program": "dft", "known_error": "In our tests on 54 crystals with direct gaps over 1.2 eV, it missed the refractive index measured below the gap by 3% on average, while Abbe numbers were about a quarter too high, and absorption near the edge was often only half the measured."}, "notes": ["The onsets share the error of HSE06's gap. In our tests on nine compounds of Pd, Pt or Ir without moments, none an oxide, fluoride or chloride, HSE06 missed the measured gap by 0.3 eV on average, either way.", "Coordinates of k are in the reciprocal axes of the conventional cell.", "The remaining notes are on the crystal's structure and ground state.", "The gap in r²SCAN is typically 20 to 30% too narrow, by our tests."], "values": {"refractive_index_at_long_wavelengths": 2.91, "electronic_permittivity": 8.48, "refractive_index_at_589_nm": 4.18, "refractive_index_at_589_nm_by_polarisation": {"across c": 4.72, "along c": 2.8}, "birefringence_at_long_wavelengths": 0.656, "birefringence_at_589_nm": 1.925, "abbe_number": null, "onset_of_direct_absorption_at_1_per_μm_eV": 1.84, "onset_above_band_gap_eV": 0.04, "onset_of_direct_absorption_at_10_per_μm_eV": 2.08, "direct_absorption_at_589_nm_per_μm": 13, "efficiency_of_an_ideal_solar_cell_0.5_μm_thick_by_direct_absorption_percent": 25.7}, "structure": {"cell": {"a": 6.988, "c": 19.465}, "sites": [["K", "6c", 0, 0, 0.1937], ["Pd", "3a", 0, 0, 0], ["Pd", "9e", 0.5, 0, 0], ["S", "18h", 0.1634, 0.8366, 0.6036]], "relaxed_in": "r²SCAN", "starting_structure": "a calculated one, made by putting other elements into a structure from the Materials Project or the Crystallography Open Database and relaxing it with the learned potential PET-OMat"}, "ground_state": {"method": "r²SCAN", "program": "dft", "energy_above_hull_meV_per_atom": 0, "magnetic_order": "none"}, "notes_on_the_results": {"notes": ["Every transition is moved up by 0.63 eV, which makes the least direct gap 1.79 eV, as in HSE06. That is also its band gap.", "The transition across r²SCAN's least direct gap, at the zone-boundary point k = (0, 0.5, 1), is weak: its Kane energy 2|p|²/m is 0.23 eV, as a mean over polarisations (0.01 across c and 0.68 along c). The first transition at that point whose mean Kane energy is 1 eV or more lies 0.32 eV higher.", "Some polarisation reaches 1 per μm at 1.79 eV, and at 1.89 eV all of them do, a spread of 0.10 eV. By axis, it is first reached at 1.89 eV across c and 1.79 eV along c.", "Up to 9 eV, the mean ε₂, smoothed by 0.1 eV, has peaks of 8.9 at 2.3 eV, 13 at 3.0 eV and 4.8 at 6.2 eV.", "Light of 589 nm lies above the direct gap, so the index there is the real part of a complex one, which we haven't tested and which can change fast with the wavelength. The mean index doesn't rise from 656 nm to 486, where it is 3.71 and 3.38, so it has no Abbe number.", "Sunlight (AM1.5G) offers 19.8 mA/cm² above the band gap of 1.79 eV, of which a film 500 nm thick on a mirror, with no reflection at its front, absorbs 18.7. With only the radiative loss of a perfect absorber with that gap, a film's efficiency would be 25.7%."]}, "run_times": {"this_property": ["HSE06 single point with band energies (12 atoms, 4×4×4 k-mesh, bands at 1 k-point): 34 s on 16 vCPUs (Intel Xeon).", "r²SCAN single point with independent-particle optics (12 atoms, 4×4×4 k-mesh, 135 bands, k·p interpolation between the k-points): 35 s on 4 vCPUs (AMD EPYC).", "r²SCAN single point with independent-particle optics (12 atoms, 4×4×4 k-mesh, 1 k-point for the optics, 38 empty bands): 10 s on 4 vCPUs (AMD EPYC).", "Together these used 12 vCPU-minutes."]}}